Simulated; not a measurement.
{"formula": "AgInTeS4", "space_group": "Imma", "property": "Seebeck coefficient against doping and temperature", "of": {"carriers": "holes"}, "method": {"name": "Boltzmann equation at a constant relaxation time, on r²SCAN's bands with spin–orbit coupling", "program": "The DFT code and BoltzTraP2 26.3.1", "known_error": "In our tests on 18 doped crystals with gaps under 1 eV in r²SCAN, it missed 76 measured coefficients by 24 μV/K in the median, and nine in ten by under 100."}, "notes": ["BoltzTraP2 interpolated the bands from 380 k-points that symmetry leaves distinct, and misses further points near the edges by about 1 meV.", "Each mass is that of one parabolic band with as many holes and the same conductivity or Seebeck coefficient. Those are of the holes alone, and count the undoped crystal's own among them.", "The values without an axis are for grains of all orientations side by side.", "While one sign of carrier conducts, the coefficient depends on how the relaxation time changes with energy, and not on its length. The second set of values has scattering in proportion to the density of states, which in doped crystals missed measurements by more, nearly always falling short, and sometimes had the wrong sign.", "Doping only moves the Fermi level in the static crystal's bands, which is crude at 10²¹ per cm³. Phonon drag and polarons are left out, and whether the crystal can be so doped or so heated isn't calculated.", "The remaining notes are on the crystal's structure and ground state.", "r²SCAN puts Cu's and Ag's filled d levels too high, so such a compound's gap is typically 0.6 to 1.1 eV too narrow, and can close."], "caution": "Some of these results are doubtful; see the notes after them.", "values": {"net_doping_per_cm3": [1e+18, 1e+19, 1e+20, 1e+21], "seebeck_coefficient_microvolt_per_K": {"300 K": [707, 509, 311, 119], "600 K": [723, 569, 371, 174], "900 K": [-248, 414, 394, 197]}, "seebeck_coefficient_with_scattering_by_density_of_states_microvolt_per_K": {"300 K": [688, 490, 294, 110], "600 K": [48, 546, 360, 166], "900 K": [-457, -338, 347, 190]}, "seebeck_coefficient_by_axis_microvolt_per_K": {"a": {"300 K": [721, 522, 325, 136], "600 K": [747, 584, 386, 187], "900 K": [-151, 472, 406, 206]}, "b": {"300 K": [693, 494, 296, 101], "600 K": [706, 554, 357, 162], "900 K": [-299, 375, 385, 190]}, "c": {"300 K": [745, 546, 348, 150], "600 K": [739, 589, 390, 187], "900 K": [-197, 441, 403, 201]}}, "conductivity_over_relaxation_time_1e18_per_ohm_m_s": {"300 K": [0.017, 0.17, 1.7, 15], "600 K": [0.015, 0.14, 1.4, 13], "900 K": [0.12, 0.15, 1.2, 12]}, "conductivity_over_relaxation_time_by_axis_1e18_per_ohm_m_s": {"a": {"300 K": [0.012, 0.12, 1.2, 11], "600 K": [0.011, 0.11, 1.1, 11], "900 K": [0.077, 0.12, 1.0, 9.8]}, "b": {"300 K": [0.032, 0.32, 3.2, 25], "600 K": [0.024, 0.24, 2.3, 21], "900 K": [0.22, 0.24, 1.9, 18]}, "c": {"300 K": [0.0081, 0.081, 0.82, 9.0], "600 K": [0.009, 0.087, 0.87, 8.8], "900 K": [0.072, 0.094, 0.8, 7.8]}}, "undoped_seebeck_coefficient_microvolt_per_K": {"600 K": -480, "900 K": -334}, "undoped_seebeck_coefficient_with_scattering_by_density_of_states_microvolt_per_K": {"600 K": -663, "900 K": -440}, "undoped_seebeck_coefficient_by_axis_microvolt_per_K": {"a": {"600 K": -413, "900 K": -261}, "b": {"600 K": -504, "900 K": -374}, "c": {"600 K": -479, "900 K": -288}}, "undoped_conductivity_over_relaxation_time_1e18_per_ohm_m_s": {"600 K": 0.0066, "900 K": 0.15}, "undoped_conductivity_over_relaxation_time_by_axis_1e18_per_ohm_m_s": {"a": {"600 K": 0.0041, "900 K": 0.089}, "b": {"600 K": 0.011, "900 K": 0.26}, "c": {"600 K": 0.0042, "900 K": 0.085}}, "undoped_carriers_of_each_sign_per_cm3": {"600 K": 6.8e+16, "900 K": 1.7e+18}, "fermi_level_below_the_valence_band_top_eV": {"300 K": [-0.16, -0.1, -0.04, 0.04], "600 K": [-0.36, -0.24, -0.12, 0.02], "900 K": [-0.51, -0.4, -0.22, -0.02]}, "conductivity_mass_in_electron_masses": {"300 K": [1.6, 1.6, 1.6, 1.9], "600 K": [1.9, 1.9, 2.0, 2.1], "900 K": [2.3, 2.3, 2.3, 2.4]}, "seebeck_mass_in_electron_masses": {"300 K": [5.2, 5.2, 5.1, 4.5], "600 K": [4.2, 4.2, 4.1, 3.8], "900 K": [3.4, 3.4, 3.4, 3.1]}, "highest_power_factor_over_relaxation_time_1e10_W_per_m_K2_s": {"300 K": 25, "600 K": 41, "900 K": 45}, "doping_at_that_power_factor_per_cm3": {"300 K": 5e+20, "600 K": 9e+20, "900 K": 1e+21}, "seebeck_coefficient_at_that_power_factor_microvolt_per_K": {"300 K": 177, "600 K": 181, "900 K": 197}, "gap_of_these_bands_eV": 0.82}, "structure": {"cell": {"a": 7.687, "b": 7.766, "c": 11.108}, "sites": [["Ag", "4e", 0, 0.25, 0.6361], ["In", "4c", 0.25, 0.25, 0.25], ["Te", "4a", 0, 0, 0], ["S", "8h", 0, 0.0213, 0.2416], ["S", "8i", 0.2429, 0.25, 0.0088]], "relaxed_in": "r²SCAN", "starting_structure": "a calculated one from the Alexandria database"}, "ground_state": {"method": "r²SCAN", "program": "dft", "energy_above_hull_meV_per_atom": 35, "magnetic_order": "none"}, "notes_on_the_results": {"notes": ["The undoped crystal's own electrons and holes change the coefficient by 10 μV/K or more up to 10¹⁸ per cm³ at 600 K and up to 10¹⁹ at 900 K, and the second set's often at heavier doping and lower temperature too. Those values, of which some even have their sign reversed, hang on the gap, and on giving electrons and holes the same relaxation time. r²SCAN usually makes a gap too narrow. HSE06 gives these bands a gap of 1.16 eV.", "The bands have a gap of 0.82 eV, against a gap of 0.86 eV without spin–orbit coupling.", "Within 0.3 eV of their top, the valence bands have maxima at a point near k = (0.64, 0.31, 0) (4 valleys), at a point near k = (0.01, 0.15, 1) (2 valleys, 0.08 eV lower) and at Γ (one valley, 0.10 eV lower). Here k is in the reciprocal axes of the conventional cell. Valleys with a barrier of under 15 meV between them count as one.", "The undoped values hang on the gap, and the coefficient above all on the assumption that electrons and holes have the same relaxation time. At 600 K they hold only for a perfect crystal, since a real one's defects can outnumber so few carriers. At 300 K the gap is too wide for the sums to give them.", "The highest power factor is sought among the dopings of 10¹⁷ to 10²¹ per cm³ that give the coefficient the carriers' own sign, and leave the Fermi level within 0.5 eV of the gap. At 900 K it is still rising at one of those limits."]}, "run_times": {"this_property": ["r²SCAN+SOC single point with band energies, 3 runs (14 atoms, 72 k-points): from 31 s (bands at 27 k-points) to 89 s (bands at 176 k-points) on 16 vCPUs (Intel Xeon), summing to 3.3 min.", "BoltzTraP2, band interpolation and Boltzmann transport (14 atoms, 13 bands, 380 irreducible k-points): 6 s on 4 vCPUs (AMD EPYC).", "BoltzTraP2, band interpolation and search for valleys (14 atoms, 13 bands, 380 irreducible k-points): 3 s on 4 vCPUs (AMD EPYC).", "Together these used 53 vCPU-minutes."]}}